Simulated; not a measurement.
{"formula": "Mn2RuPt9", "space_group": "P4/mmm", "property": "Bader charges", "method": {"name": "r²SCAN, with Bader's analysis of the density", "program": "our DFT code", "known_error": "In our tests on over 100 crystals, our DFT code's and VASP's mean charges of an element differed by 0.01 e in the median, and by about 0.3 e at most, in perchlorates, where our DFT code's match a calculation with all the electrons."}, "notes": ["Sites are numbered by element in the order of the structure's list, and are given only where an element's atoms differ by 0.05 e or more.", "A Bader charge is not an oxidation state: in a salt it's usually smaller, and in an alloy it also counts how the atoms share the space.", "Our own script averages the atoms' charges, and gives any maximum of the density on a bond between two like atoms of a non-metal or metalloid to those atoms.", "Electrons between the atoms, as in an electride, count as an atom's unless the density has a maximum there.", "The values leave out spin–orbit coupling.", "The remaining notes are on the crystal's structure and ground state.", "The magnetic orders were compared without spin–orbit coupling, which is strong on Ru, and can change which is lowest.", "r²SCAN can give a metal moments that are too large, or that the real one lacks, and can choose the wrong order."], "values": {"mean_charges_e": {"Mn": 1.12, "Ru": 0.63, "Pt": -0.32}, "charges_of_unlike_sites_e": {"Pt1": -0.22, "Pt2": -0.38, "Pt3": -0.37, "Pt4": -0.29}, "mean_basin_volumes_Å3": {"Mn": 9.6, "Ru": 13.2, "Pt": 16.5}}, "structure": {"cell": {"a": 3.918, "c": 11.787}, "sites": [["Mn", "2g", 0, 0, 0.3362], ["Ru", "1a", 0, 0, 0], ["Pt", "1c", 0.5, 0.5, 0], ["Pt", "2e", 0, 0.5, 0.5], ["Pt", "2h", 0.5, 0.5, 0.3338], ["Pt", "4i", 0, 0.5, 0.1669]], "relaxed_in": "r²SCAN", "starting_structure": "a calculated one from the Alexandria database"}, "ground_state": {"method": "r²SCAN", "program": "our DFT code", "energy_above_hull_meV_per_atom": 24, "magnetic_order": "ferromagnetic"}, "run_times": {"this_property": ["Our DFT code, r²SCAN single point with Bader charges (12 atoms, 784 k-points, spin-polarised): 48 s on 16 vCPUs (Intel Xeon)."]}}